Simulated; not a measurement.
{"formula": "BaNiTeO6", "space_group": "P312", "property": "dielectric response", "method": {"name": "r²SCAN+U (U = 2.4 eV on Ni) perturbation theory, at 0 K", "program": "dft", "known_error": "In our tests against measurements, in r²SCAN without a U, electronic permittivities under 5, in transition metals' compounds, were typically 10% off (4 crystals), and static ones under 20 were 4% off (85, mostly measured at room temperature)."}, "notes": ["The indices and the reflectance, at normal incidence, hold well below the gap and above the vibrations, and the polarisability is by Clausius and Mossotti's relation. A single permittivity is a mean over directions, and the single index and the reflectance follow from the mean electronic permittivity. The principal indices are listed lowest first, and the birefringence is their spread.", "Tensors have x along a and y in the plane of a and b, and a Born tensor is that of the atom at its site's listed position, with a row for each direction of the field.", "The listed frequencies are harmonic, at Γ and transverse, with each degenerate set given once. Stability away from Γ wasn't calculated.", "The static permittivity is for a cell that keeps its shape, so it leaves out any part from a piezoelectric strain.", "The values leave out spin–orbit coupling.", "The remaining notes are on the crystal's structure and ground state.", "In a compound of low-spin Fe, Co or Ni without moments, the gap in r²SCAN+U can be too wide as well as too narrow."], "values": {"static_permittivity": 10.5, "electronic_permittivity": 4.67, "ionic_permittivity": 5.88, "refractive_index": 2.16, "principal_refractive_indices": [1.856, 2.298, 2.298], "birefringence": 0.442, "reflectance_below_the_gap": 0.135, "electronic_polarisability_Å3_per_formula_unit": 16.9, "static_permittivity_tensor": [[11.7, 0, 0], [0, 11.7, 0], [0, 0, 8.17]], "electronic_permittivity_tensor": [[5.28, 0, 0], [0, 5.28, 0], [0, 0, 3.45]], "born_charges_e": [{"site": "Ba", "mean": 3.04, "tensor": [[2.52, 0, 0], [0, 2.52, 0], [0, 0, 4.08]]}, {"site": "Ni", "mean": 2.11, "tensor": [[2.58, 0, 0], [0, 2.58, 0], [0, 0, 1.18]]}, {"site": "Te", "mean": 4.66, "tensor": [[6.0, 0, 0], [0, 6.0, 0], [0, 0, 1.97]]}, {"site": "O", "mean": -1.63, "tensor": [[-1.86, -0.36, 0.08], [-0.89, -1.84, 0.58], [-0.09, 0.48, -1.2]]}], "infrared_active_frequencies_cm-1": [93, 127, 219, 224, 287, 325, 373, 517, 532, 587, 588, 643, 693], "permittivity_that_each_adds": [1.85, 1.3, 0.0, 0.36, 0.09, 0.58, 0.14, 1.23, 0.0, 0.01, 0.08, 0.17, 0.06], "other_optical_frequencies_cm-1": [317, 604, 696], "highest_polar_longitudinal_frequency_cm-1": 705}, "structure": {"cell": {"a": 5.041, "c": 5.86}, "sites": [["Ba", "1a", 0, 0, 0], ["Ni", "1d", "1/3", "2/3", 0.5], ["Te", "1f", "2/3", "1/3", 0.5], ["O", "6l", 0.0077, 0.3851, 0.6831]], "relaxed_in": "r²SCAN+U (U = 2.4 eV on Ni)", "starting_structure": "a calculated one from the Alexandria database"}, "ground_state": {"method": "r²SCAN+U", "program": "dft", "energy_above_hull_meV_per_atom": 14, "magnetic_order": "none"}, "notes_on_the_results": {"notes": ["Of the 5.88 that the ions add to the mean permittivity, 1.85 comes from the vibration at 93 cm⁻¹ (kinetic energy 67% Ba, 15% Te and 12% O), 1.30 from that at 127 cm⁻¹ (59% Ba and 27% O) and 1.23 from that at 517 cm⁻¹ (68% O and 31% Ni). The polar vibrations' mean frequency, weighted by what each adds and taken over inverse squares, is 137 cm⁻¹.", "The lowest optical vibration's kinetic energy is 67% Ba, 15% Te and 12% O, and the highest one's 100% O."]}, "run_times": {"this_property": ["r²SCAN+U DFPT Γ-point phonons, permittivity and Born charges with their ground state (9 atoms, 150 k-points, 600-point k-mesh for the field's response in a reduced basis, 1,400-point k-mesh for the sum of the electric susceptibility): 12 min on 4 vCPUs (Intel Xeon 6975P-C)."]}}